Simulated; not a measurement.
{"formula": "PuPt5", "space_group": "F-43m", "property": "magnetic ground state among collinear orders", "method": {"name": "r²SCAN", "program": "dft", "known_error": "On compounds of Ce, Yb and the actinides in our tests, it told rightly whether a magnet has a net moment or is an antiferromagnet in 29 of 41, and gave moments to 30 of 43 that have no magnetic order."}, "notes": ["The moments are spins alone, and a site's is that within a sphere whose radius is about 0.4 of its atom's shortest bond.", "The values with spin–orbit coupling rest on a further run, with no atom moved and the spins started along c. All the others leave it out. A small change in an actinide's spin doesn't show that the coupling matters little.", "A real form can lie above another if it is made at high pressure or temperature. DFT can also misrank two forms, as r²SCAN puts rutile above anatase, and hcp Co above bcc.", "A partly filled 5f shell has several states in r²SCAN, and a calculation can end in one that is up to 0.1 eV per atom above the lowest, with another gap and another ranking of the magnetic orders. In our tests, r²SCAN's volumes for metals with moments on plutonium ran from 6% too small to 10% too large.", "The moments on plutonium are the spins alone, without the orbital moment, which opposes the spin and is usually as large or larger. The real moments on plutonium, and their order, may be quite different, and in many such metals they vanish. With five 5f electrons plutonium's real moment is about 1 μB at most, and with six it is zero, so a larger spin here doesn't mean a larger real moment.", "DFT can miss strong correlation in the 5f bands of plutonium, so the real states at the Fermi level may be quite different.", "r²SCAN can give a metal moments that are too large, or that the real one lacks, and can choose the wrong order."], "caution": "Some of these results are doubtful; see the notes after them.", "values": {"magnetic_order": "antiferromagnetic", "kind_of_order_is_decided_in_this_method": true, "net_moment_μB_per_formula_unit": 0.0, "site_moments_μB": {"Pu": [4.46, -4.46]}, "with_spin_orbit": {"sizes_of_spin_moments_μB": {"Pu": 4.29}}, "without_it_on_the_same_k_points": {"sizes_of_spin_moments_μB": {"Pu": 4.57}}, "list_of_orders_from_another_structure_or_filling": [{"order": "the ground state's order (spins opposed in 2/3 of the Pu–Pu pairs at 5.30 Å and none at 7.49 Å)", "energy_meV_per_magnetic_atom": -157}, {"order": "spins opposed in 2/3 of the Pu–Pu pairs at 5.30 Å and 1/3 at 7.49 Å", "energy_meV_per_magnetic_atom": -94}, {"order": "spins opposed in half of the Pu–Pu pairs at 5.30 Å and all at 7.49 Å", "energy_meV_per_magnetic_atom": -58}, {"order": "parallel spins", "energy_meV_per_magnetic_atom": 0}]}, "structure": {"cell": {"a": 7.49}, "sites": [["Pu", "4a", 0, 0, 0], ["Pt", "4c", 0.25, 0.25, 0.25], ["Pt", "16e", 0.6245, 0.6245, 0.6245]], "relaxed_in": "r²SCAN", "starting_structure": "a calculated one from the Materials Project"}, "ground_state": {"method": "r²SCAN", "program": "dft", "energy_above_hull_meV_per_atom": 88}, "notes_on_the_results": {"notes": ["By their coarse meshes of k-points, the list's energies can be several meV off.", "The crystal lies 88 meV per atom above another structure of this formula, in space group P6/mmm.", "Spins are opposed in 2/3 of the Pu–Pu pairs at 5.30 Å and in none at 7.49 Å. The spins form alternating (100) layers, 3.7 Å apart.", "This is the lowest state found from four collinear starts. The list's distances and energies, per Pu, are from rougher runs with fewer k-points, on the structure to which parallel spins first relaxed. With the two compared states relaxed and with the full k-points, this state lies 7.0 meV per Pu below parallel spins.", "Parallel spins gain 158 meV per Pu by a distortion that changes the crystal's symmetry, to which an opposed order led, and the comparison allows for that. Much of that gain may come from another filling of the f orbitals, and not from the atoms' moves.", "In its magnetic order, a distortion strains the crystal by up to 0.3%, which is averaged out in the structure that is given.", "The list is from before parallel spins gained 158 meV per Pu, so its differences hold much of that gain, and aren't couplings of the spins."]}}